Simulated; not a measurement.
{"formula": "Li2NiO3", "space_group": "C2/m", "property": "Seebeck coefficient against doping and temperature", "of": {"carriers": "holes"}, "method": {"name": "Boltzmann equation at a constant relaxation time, on r²SCAN+U's bands with spin–orbit coupling", "program": "The DFT code and BoltzTraP2 26.3.1", "known_error": "In our only tests with gaps over 1 eV in r²SCAN, on three oxides and TiCoSb, whose gaps reach 2.2 eV, it fell short of all 14 measured coefficients, typically by a third."}, "notes": ["BoltzTraP2 interpolated the bands from 317 k-points that symmetry leaves distinct, and misses further points near the edges by about 1 meV.", "Each mass is that of one parabolic band with as many holes and the same conductivity or Seebeck coefficient.", "The values without an axis are for grains of all orientations side by side. In so low a symmetry the axes are the conductivity's principal ones, which are found anew at each doping and temperature.", "While one sign of carrier conducts, the coefficient depends on how the relaxation time changes with energy, and not on its length. The second set of values has scattering in proportion to the density of states, which in doped crystals missed measurements by more, nearly always falling short, and sometimes had the wrong sign.", "Doping only moves the Fermi level in the static crystal's bands, which is crude at 10²¹ per cm³. Phonon drag and polarons are left out, and whether the crystal can be so doped or so heated isn't calculated.", "The remaining notes are on the crystal's structure and ground state.", "In a compound of low-spin Fe, Co or Ni without moments, the gap in r²SCAN+U can be too wide as well as too narrow."], "caution": "Some of these results are doubtful; see the notes after them.", "values": {"net_doping_per_cm3": [1e+18, 1e+19, 1e+20, 1e+21], "seebeck_coefficient_microvolt_per_K": {"300 K": [671, 473, 278, 109], "600 K": [783, 585, 388, 203], "900 K": [843, 653, 455, 262]}, "seebeck_coefficient_with_scattering_by_density_of_states_microvolt_per_K": {"300 K": [610, 412, 220, 50], "600 K": [709, 511, 313, 123], "900 K": [765, 576, 378, 184]}, "seebeck_coefficient_by_axis_microvolt_per_K": {"best conducting": {"300 K": [675, 477, 283, 113], "600 K": [782, 584, 386, 200], "900 K": [835, 645, 447, 253]}, "second": {"300 K": [662, 464, 268, 88], "600 K": [759, 560, 363, 176], "900 K": [819, 629, 431, 239]}, "third": {"300 K": [676, 478, 286, 140], "600 K": [831, 633, 437, 256], "900 K": [893, 702, 504, 310]}}, "conductivity_over_relaxation_time_1e18_per_ohm_m_s": {"300 K": [0.011, 0.11, 1.1, 8.7], "600 K": [0.0064, 0.063, 0.62, 5.4], "900 K": [0.004, 0.04, 0.4, 3.7]}, "conductivity_over_relaxation_time_by_axis_1e18_per_ohm_m_s": {"best conducting": {"300 K": [0.018, 0.18, 1.7, 15], "600 K": [0.01, 0.1, 1.0, 8.9], "900 K": [0.0064, 0.064, 0.63, 5.8]}, "second": {"300 K": [0.011, 0.11, 1.1, 8.1], "600 K": [0.0055, 0.055, 0.54, 4.4], "900 K": [0.0031, 0.031, 0.3, 2.7]}, "third": {"300 K": [0.0044, 0.044, 0.43, 3.6], "600 K": [0.0032, 0.032, 0.32, 2.9], "900 K": [0.0026, 0.025, 0.25, 2.5]}}, "undoped_seebeck_coefficient_microvolt_per_K": {"900 K": -375}, "undoped_seebeck_coefficient_with_scattering_by_density_of_states_microvolt_per_K": {"900 K": -435}, "undoped_seebeck_coefficient_by_axis_microvolt_per_K": {"best conducting": {"900 K": -405}, "second": {"900 K": -367}, "third": {"900 K": -299}}, "undoped_conductivity_over_relaxation_time_1e18_per_ohm_m_s": {"900 K": 0.00052}, "undoped_conductivity_over_relaxation_time_by_axis_1e18_per_ohm_m_s": {"best conducting": {"900 K": 0.00086}, "second": {"900 K": 0.0004}, "third": {"900 K": 0.0003}}, "undoped_carriers_of_each_sign_per_cm3": {"900 K": 4.2e+16}, "fermi_level_below_the_valence_band_top_eV": {"300 K": [-0.14, -0.08, -0.02, 0.07], "600 K": [-0.35, -0.23, -0.11, 0.01], "900 K": [-0.6, -0.42, -0.25, -0.06]}, "conductivity_mass_in_electron_masses": {"300 K": [2.6, 2.6, 2.6, 3.2], "600 K": [4.4, 4.4, 4.5, 5.2], "900 K": [7.0, 7.0, 7.1, 7.7]}, "seebeck_mass_in_electron_masses": {"300 K": [4.0, 4.0, 4.0, 4.0], "600 K": [4.7, 4.7, 4.7, 4.9], "900 K": [5.3, 5.3, 5.3, 5.4]}, "highest_power_factor_over_relaxation_time_1e10_W_per_m_K2_s": {"300 K": 12, "600 K": 22, "900 K": 25}, "doping_at_that_power_factor_per_cm3": {"300 K": 5e+20, "600 K": 1e+21, "900 K": 1e+21}, "seebeck_coefficient_at_that_power_factor_microvolt_per_K": {"300 K": 159, "600 K": 203, "900 K": 262}, "gap_of_these_bands_eV": 1.65}, "structure": {"cell": {"a": 4.838, "b": 8.369, "c": 4.943, "beta": 109.28}, "sites": [["Li", "2a", 0, 0, 0], ["Li", "2d", 0, 0.5, 0.5], ["Li", "4g", 0, 0.3374, 0], ["Ni", "4h", 0, 0.1669, 0.5], ["O", "4i", 0.2185, 0, 0.725], ["O", "8j", 0.2469, 0.1787, 0.2781]], "relaxed_in": "r²SCAN+U (U = 2.4 eV on Ni)", "starting_structure": "a calculated one from the Materials Project"}, "ground_state": {"method": "r²SCAN+U", "program": "dft", "energy_above_hull_meV_per_atom": 0, "magnetic_order": "none"}, "notes_on_the_results": {"notes": ["The bands have a gap of 1.65 eV, against a gap of 1.65 eV without spin–orbit coupling.", "Within 0.3 eV of their top, the valence bands have maxima at a point near k = (0.27, 1, −0.25) (2 valleys), at a point near k = (0.22, 0.99, −0.18) (2 valleys, 0.18 eV lower) and at Γ (one valley, 0.20 eV lower). Here k is in the reciprocal axes of the conventional cell. Valleys with a barrier of under 15 meV between them count as one.", "The undoped values hang on the gap, and the coefficient above all on the assumption that electrons and holes have the same relaxation time. At 900 K they hold only for a perfect crystal, since a real one's defects can outnumber so few carriers. At 900 K the coefficient can be tens of μV/K off, since the sums count no state over 18 kT from the Fermi level. At 300 and 600 K the gap is too wide for the sums to give them.", "The highest power factor is sought among the dopings of 10¹⁷ to 10²¹ per cm³ that give the coefficient the carriers' own sign, and leave the Fermi level within 0.5 eV of the gap. At 600 and 900 K it is still rising at one of those limits."]}, "run_times": {"this_property": ["r²SCAN+U+SOC single point with band energies, 2 runs (12 atoms, 96 k-points): 15 s (bands at 129 k-points) and 22 s (bands at 228 k-points) on 16 vCPUs (AMD EPYC).", "BoltzTraP2, band interpolation and Boltzmann transport (12 atoms, 11 bands, 317 irreducible k-points): 8 s on 4 vCPUs (AMD EPYC).", "BoltzTraP2, band interpolation and search for valleys (12 atoms, 11 bands, 317 irreducible k-points): 3 s on 4 vCPUs (AMD EPYC).", "Together these used 11 vCPU-minutes."]}}